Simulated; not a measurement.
{"formula": "BN", "crystal": "cubic BN", "space_group": "F-43m", "property": "how much a point defect lowers the lattice thermal conductivity", "of": {"defect": "H between the atoms", "charge": -1, "unpaired_electrons": 0, "masses_amu": {"H": 1.0}, "1e20_per_cm3_as_percent_of_the_atoms": 0.059}, "series": ["Defects between the atoms in cubic BN, at a charge of −1, as scatterers of heat", "H between the atoms in cubic BN, at each charge, as a scatterer of heat", "H between the atoms in different crystals, at a charge of −1, as a scatterer of heat"], "method": {"programs": "VASP 6.6.1 for the forces, phono3py 4.13 for three-phonon scattering and the Boltzmann equation, FourPhonon 1.3 for four-phonon scattering, and our own scripts for the sum over the three lowest branches, isotope scattering (by Tamura's formula), relaxations, force constants and T-matrix", "steps": ["The defect's spin and starting structure were taken from a separate search of ours in VASP, among several structures. By that search's energies in r²SCAN, set against HSE06's band edges, this is its stable charge for Fermi levels from 4.14 to 5.79 eV above the valence-band top, in a gap of 5.79 eV.", "It was relaxed in r²SCAN in supercells of 64 and 216 sites, and from r²SCAN's structure in HSE06 and in PBEsol in 64, each at that method's own lattice constants, in a uniform background charge. Since one k-point can distort a defect in the small supercell, r²SCAN relaxed it there with 4 symmetric ones, and the force that one alone then leaves was taken out of the other two methods' relaxations. Its distances and stretching constants are given for the large supercell in r²SCAN, and for the small one in the other two.", "In each of those, force constants were calculated for the guest and its first neighbours, and for any far-moved or spin-bearing atoms and their neighbours, by moves of ±0.02 Å, with symmetry used for equivalent atoms. HSE06 and PBEsol take the change from the small supercell to the large one from r²SCAN. Further out, to about 7 Å, the change in the force constants comes from the defect's strain and the pure crystal's third-order constants.", "Each phonon's rate of scattering is the T-matrix's, which holds to all orders for one defect in an endless crystal (after Mingo and others, 2010). It's averaged over the defect's orientations, multiplied by the concentration, and added to the phonon's other rates. A rate that is given for a frequency is a weighted mean over the phonons within about 12% of it, each scaled to it as the fourth power (or within about 20% and as the square, for the pure crystal's). So near a sharp resonance it can be far from the rate at that very frequency. Mass and bonds interfere, so their separate parts don't add up to the whole. A resonance here is a frequency at which one scattering channel's phase shift rises through an odd multiple of π/2, where that channel scatters as strongly as it can. It may be sharp or very broad, and is counted only if the shift goes on by at least 0.1π before it falls back. The shifts are found with the crystal's spectrum smoothed over about 0.2% of its highest frequency, so a resonance that needs a sharper feature of that spectrum, such as a flat band's edge, isn't counted. In 200 tests on coarser grids of frequencies and wavevectors, 96% gave the same result within 3%. In the others the lowest resonance moved by up to 60%, or was found on only one grid.", "The pure crystal was relaxed in each method, at 0 K and with no thermal expansion. HSE06's was relaxed in r²SCAN with the hybrid's change in the forces and stress added, as found in a supercell of 64 atoms.", "Its harmonic force constants come from moving each atom by ±0.02 Å, in r²SCAN in a supercell of 216 atoms. HSE06's and PBEsol's are those, plus the method's own difference from r²SCAN in 64 atoms. Each supercell has one k-point, away from Γ, and a cutoff of 420 eV. The dipoles' long-range part has VASP's Born charges in PBEsol, and the electronic permittivity in r²SCAN from our DFT code. It's multiplied by 0.97 in HSE06 and 0.83 in PBEsol, as fitted to their distant force constants.", "Its third- and fourth-order constants were fitted to the forces in small, randomly shaken supercells, in r²SCAN and in PBEsol. HSE06 has no fit of its own. It takes r²SCAN's, with the third order multiplied by 1.06, the ratio of the two methods' cubic forces in one shaken supercell.", "The conductivity is the lattice's alone, with three-phonon, four-phonon and natural isotope scattering, and is a mean over directions unless one is named. Relaxation times were summed over a mesh of 29,791 wavevectors, except in the three lowest branches, which our own script summed over 6,000 distinct ones that crowd towards Γ. There the three- and four-phonon rates are interpolated, with the three-phonon ones near Γ calculated on meshes two and four times as fine. For longer waves than were calculated, both are taken to fall as the square of the frequency. What the full solution of the Boltzmann equation adds to the relaxation times' result was taken from a mesh of 9,261 wavevectors, and the tunnelling between branches was added."], "known_error": "This method missed our pass mark against measurements at 300 K. For 11 impurities that give few free carriers, r²SCAN's added thermal resistivity is typically off by a factor of 1.6, either way, where the mark was 1.5. The worst three are off by 2.5 to 3, and the conductivity itself typically by 22%. Of 21 pairs of their samples that differ clearly, 15 are in the right order. A twelfth impurity gave no result. No interstitial is in that check. It's much worse for dopants that give free carriers. For five in Si, 3C-SiC and GaN, the measured added resistivity is typically four times r²SCAN's, and can be far more, probably because the carriers' own scattering is left out. So these values aren't those of a crystal with that many free carriers. The change in the force constants is cut off beyond the nearest atoms, in every method alike. Against r²SCAN's own forces for a frozen sound wave, on ten dopants, that put the bonds' part of the scattering off by about 10% in the middle of the acoustic band, and by a typical factor of 1.5 (2.7 at worst) at the lowest frequencies tested, either way. Against published calculations of 12 defects, r²SCAN's added resistivity is within 40% for nine. For three shallow dopants it's about two to four times smaller than theirs, which we haven't explained."}, "results": {"r²SCAN": {"mean_conductivity_at_300_K_without_free_carriers_W_per_m_K": {"pure": 788, "1e17 per cm³": 787, "1e18 per cm³": 772, "1e19 per cm³": 672, "1e20 per cm³": 396, "1e21 per cm³": 167}, "defects_per_cm3_that_lower_it_by": {"a tenth": 6e+18, "half": 1e+20}, "with_1e20_defects_per_cm3": {"fall_at_300_K_percent": 50, "added_thermal_resistivity_at_300_K_m_K_per_kW": 1.3, "conductivity_at_300_K_with_part_of_the_scattering_W_per_m_K": {"the change of the bonds alone, as if the guest had no mass": 397}, "other_conductivities_W_per_m_K": {"at 200 K": {"pure": 1530, "with_defects": 739}, "at 400 K": {"pure": 588, "with_defects": 319}, "at 600 K": {"pure": 414, "with_defects": 258}, "with boundaries that limit free paths to 20 nm, at 300 K": {"pure": 67.5, "with_defects": 55.9}, "with boundaries that limit free paths to 100 nm, at 300 K": {"pure": 216, "with_defects": 134}, "with boundaries that limit free paths to 1000 nm, at 300 K": {"pure": 535, "with_defects": 250}}, "below_which_half_of_the_heat_is_carried_by_relaxation_times_at_300_K": {"frequency_THz": {"pure": 11}, "free_path_nm": {"pure": 270}}, "mean_scattering_rates_of_phonons_at_300_K_per_ns": {"3 THz": {"by_the_defects": 0.18, "by_their_bonds_alone": 0.17, "in_the_pure_crystal": 5.4}, "4 THz": {"by_the_defects": 0.61, "by_their_bonds_alone": 0.61, "in_the_pure_crystal": 9.0}, "6 THz": {"by_the_defects": 4.3, "by_their_bonds_alone": 4.3, "in_the_pure_crystal": 19}, "8 THz": {"by_the_defects": 26, "by_their_bonds_alone": 26, "in_the_pure_crystal": 27}, "12 THz": {"by_the_defects": 210, "by_their_bonds_alone": 210, "in_the_pure_crystal": 39}, "16 THz": {"by_the_defects": 100, "by_their_bonds_alone": 100, "in_the_pure_crystal": 69}}}, "lowest_resonance": {"frequency_THz": 10}, "the_guest's_neighbours": [{"to": "1 B", "distance_Å": 1.18, "stretching_constant_eV_per_Å2": 12.9}, {"to": "3 B", "distance_Å": 1.57, "stretching_constant_eV_per_Å2": -0.9}, {"to": "3 N", "distance_Å": 1.87, "stretching_constant_eV_per_Å2": 7.6}, {"to": "3 N", "distance_Å": 1.87, "stretching_constant_eV_per_Å2": 6.1}], "principal_stiffnesses_against_moving_that_atom_alone_eV_per_Å2": {"H": [13.1, 13.1, 25.0]}}, "HSE06": {"mean_conductivity_at_300_K_without_free_carriers_W_per_m_K": {"pure": 879, "1e17 per cm³": 877, "1e18 per cm³": 862, "1e19 per cm³": 754, "1e20 per cm³": 444, "1e21 per cm³": 190}, "defects_per_cm3_that_lower_it_by": {"a tenth": 6.4e+18, "half": 1e+20}, "with_1e20_defects_per_cm3": {"fall_at_300_K_percent": 49, "added_thermal_resistivity_at_300_K_m_K_per_kW": 1.1, "conductivity_at_300_K_with_part_of_the_scattering_W_per_m_K": {"the change of the bonds alone, as if the guest had no mass": 447}, "other_conductivities_W_per_m_K": {"at 200 K": {"pure": 1720, "with_defects": 841}, "at 400 K": {"pure": 651, "with_defects": 355}, "at 600 K": {"pure": 460, "with_defects": 287}, "with boundaries that limit free paths to 20 nm, at 300 K": {"pure": 69.4, "with_defects": 58.0}, "with boundaries that limit free paths to 100 nm, at 300 K": {"pure": 226, "with_defects": 142}, "with boundaries that limit free paths to 1000 nm, at 300 K": {"pure": 579, "with_defects": 272}}, "below_which_half_of_the_heat_is_carried_by_relaxation_times_at_300_K": {"frequency_THz": {"pure": 11}, "free_path_nm": {"pure": 310}}, "mean_scattering_rates_of_phonons_at_300_K_per_ns": {"3 THz": {"by_the_defects": 0.15, "by_their_bonds_alone": 0.15, "in_the_pure_crystal": 4.7}, "4 THz": {"by_the_defects": 0.52, "by_their_bonds_alone": 0.51, "in_the_pure_crystal": 8.4}, "6 THz": {"by_the_defects": 3.6, "by_their_bonds_alone": 3.5, "in_the_pure_crystal": 16}, "8 THz": {"by_the_defects": 22, "by_their_bonds_alone": 21, "in_the_pure_crystal": 23}, "12 THz": {"by_the_defects": 170, "by_their_bonds_alone": 170, "in_the_pure_crystal": 35}, "16 THz": {"by_the_defects": 100, "by_their_bonds_alone": 100, "in_the_pure_crystal": 65}}}, "lowest_resonance": {"frequency_THz": 10}, "the_guest's_neighbours": [{"to": "1 B", "distance_Å": 1.18, "stretching_constant_eV_per_Å2": 13.6}, {"to": "3 B", "distance_Å": 1.57, "stretching_constant_eV_per_Å2": -0.4}, {"to": "3 N", "distance_Å": 1.86, "stretching_constant_eV_per_Å2": 7.6}, {"to": "3 N", "distance_Å": 1.86, "stretching_constant_eV_per_Å2": 6.1}], "principal_stiffnesses_against_moving_that_atom_alone_eV_per_Å2": {"H": [13.7, 13.7, 25.7]}}, "PBEsol": {"mean_conductivity_at_300_K_without_free_carriers_W_per_m_K": {"pure": 844, "1e17 per cm³": 842, "1e18 per cm³": 826, "1e19 per cm³": 710, "1e20 per cm³": 403, "1e21 per cm³": 166}, "defects_per_cm3_that_lower_it_by": {"a tenth": 5.5e+18, "half": 8.8e+19}, "with_1e20_defects_per_cm3": {"fall_at_300_K_percent": 52, "added_thermal_resistivity_at_300_K_m_K_per_kW": 1.3, "conductivity_at_300_K_with_part_of_the_scattering_W_per_m_K": {"the change of the bonds alone, as if the guest had no mass": 405}, "other_conductivities_W_per_m_K": {"at 200 K": {"pure": 1640, "with_defects": 730}, "at 400 K": {"pure": 626, "with_defects": 332}, "at 600 K": {"pure": 436, "with_defects": 271}, "with boundaries that limit free paths to 20 nm, at 300 K": {"pure": 69.5, "with_defects": 58.2}, "with boundaries that limit free paths to 100 nm, at 300 K": {"pure": 225, "with_defects": 141}, "with boundaries that limit free paths to 1000 nm, at 300 K": {"pure": 566, "with_defects": 255}}, "below_which_half_of_the_heat_is_carried_by_relaxation_times_at_300_K": {"frequency_THz": {"pure": 11}, "free_path_nm": {"pure": 290}}, "mean_scattering_rates_of_phonons_at_300_K_per_ns": {"3 THz": {"by_the_defects": 0.19, "by_their_bonds_alone": 0.19, "in_the_pure_crystal": 5.2}, "4 THz": {"by_the_defects": 0.69, "by_their_bonds_alone": 0.68, "in_the_pure_crystal": 9.2}, "6 THz": {"by_the_defects": 6.8, "by_their_bonds_alone": 6.6, "in_the_pure_crystal": 17}, "8 THz": {"by_the_defects": 150, "by_their_bonds_alone": 150, "in_the_pure_crystal": 23}, "12 THz": {"by_the_defects": 140, "by_their_bonds_alone": 140, "in_the_pure_crystal": 37}, "16 THz": {"by_the_defects": 95, "by_their_bonds_alone": 94, "in_the_pure_crystal": 69}}}, "lowest_resonance": {"frequency_THz": 8.0}, "the_guest's_neighbours": [{"to": "1 B", "distance_Å": 1.24, "stretching_constant_eV_per_Å2": 7.6}, {"to": "3 B", "distance_Å": 1.56, "stretching_constant_eV_per_Å2": -0.7}, {"to": "3 N", "distance_Å": 1.86, "stretching_constant_eV_per_Å2": 7.4}, {"to": "3 N", "distance_Å": 1.87, "stretching_constant_eV_per_Å2": 5.9}], "principal_stiffnesses_against_moving_that_atom_alone_eV_per_Å2": {"H": [12.5, 12.5, 19.7]}}}, "agreement": "At 300 K, 1e20 of these defects per cm³ lower the mean conductivity by 50% in r²SCAN, 49% in HSE06 and 52% in PBEsol. So the methods agree closely on the added resistivity, whose largest value is 1.16 times the smallest. The lowest resonance is at 10 THz in r²SCAN, 10 THz in HSE06 and 8.0 THz in PBEsol.", "structure": {"host": {"cell_in_Å": {"r²SCAN": {"a": 3.613}, "HSE06": {"a": 3.597}, "PBEsol": {"a": 3.607}}, "sites_in_r²SCAN": [["B", "4a", 0.0, 0.0, 0.0], ["N", "4c", 0.25, 0.25, 0.25]], "starting_structure": "a measured one from the Crystallography Open Database"}, "the_guest's_place_in_r²SCAN_as_fractions_of_the_cell": [0.246, 0.255, 0.745], "nearby_atoms_in_r²SCAN_in_Å_from_the_guest_with_x_along_a_and_y_in_the_plane_of_a_and_b": [["H", 0.0, 0.0, 0.0], ["B", -0.68, 0.68, -0.68], ["B", -0.89, -0.92, 0.92], ["B", 0.92, 0.89, 0.92], ["B", 0.92, -0.92, -0.89], ["N", 0.02, -0.02, 1.87], ["N", -1.87, -0.05, 0.05], ["N", 0.04, 1.87, 0.05], ["N", 0.02, -1.87, 0.02], ["N", 1.87, -0.02, 0.02], ["N", 0.04, -0.05, -1.87]]}, "notes": {"on all the methods": ["These values are for this defect alone, spread at random, with no clusters or precipitates. The higher concentrations may be far more than the crystal can dissolve.", "A charged defect comes with free carriers or with other defects that balance its charge, and their own scattering is left out, as is any heat that carriers conduct. For a shallow dopant, the free carriers can scatter more than the dopant does.", "The charge's pull on the ions is included only within the supercell. In 16 tests in r²SCAN, carrying it on to 11 Å by Coulomb's law typically raised the added resistivity by about 10% (from −4 to +21%), so it's probably a little low here, unless other charges screen that pull. The rates at the lowest frequencies typically rose by half, and at most nearly threefold, while some others fell. In 56 more tests it moved the lowest resonance by over 10% in about a tenth, and at most by a factor of two.", "Spin–orbit coupling is left out.", "In r²SCAN, the added resistivity at 1e20 per cm³ changes by 1.5% without the finest mesh of wavevectors, by relaxation times.", "The pure crystal's own force constants and scattering rates were calculated once beforehand, in 86 core-hours, which the runs below leave out.", "VASP prints its BRMIX warning once in a charged cell's first, rough run, since that starts from neutral atoms' density. That one is harmless."]}, "run_times": ["r²SCAN relaxation in VASP (65 atoms): 227 s on 32 vCPUs (Intel Xeon).", "r²SCAN relaxation in VASP, 2 runs (65 to 217 atoms): 37 to 617 s each on 16 vCPUs (AMD EPYC, Intel Xeon).", "r²SCAN force constants in VASP, 4 runs (65 to 217 atoms): 585 to 3,673 s each on 16 vCPUs (AMD EPYC, Intel Xeon).", "the change in the force constants, and the supercell's stability, 4 runs: 1 to 2 s each on 4 vCPUs (AMD EPYC, Intel Xeon).", "the change in the force constants, matched between the supercells, 3 runs: 1 to 2 s each on 4 vCPUs (Intel Xeon).", "the T-matrix, and the Boltzmann equation in phono3py, 3 runs: 255 to 438 s each on 16 vCPUs (AMD EPYC, Intel Xeon).", "the scattering's phase shifts, for any resonances, 3 runs: 66 to 101 s each on 16 vCPUs (AMD EPYC, Intel Xeon).", "HSE06 relaxation in VASP (65 atoms): 155 s on 16 vCPUs (Intel Xeon).", "HSE06 force constants in VASP (65 atoms): 1,865 s on 16 vCPUs (AMD EPYC).", "PBEsol relaxation in VASP (65 atoms): 45 s on 16 vCPUs (AMD EPYC).", "PBEsol force constants in VASP (65 atoms): 216 s on 16 vCPUs (AMD EPYC)."]}